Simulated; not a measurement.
{"formula": "Sb2Te3", "space_group": "R-3m", "property": "the optical frequencies, with the atoms that move in each", "method": {"name": "lattice dynamics at Γ, starting from the crystal as relaxed in r²SCAN+D3", "program": "our DFT code", "run_in": "r²SCAN+D3", "as_run": ["Our DFT code calculated the vibrations at Γ by perturbation theory in r²SCAN+D3, for the relaxed crystal."], "in_general": "The harmonic frequencies at the zone centre of the primitive cell are calculated in the ground state's own method and magnetic order, for a metal or an insulator. They leave out the longitudinal shift, anharmonicity and the rest of the zone, so they can't show that a crystal is stable. Against 15 or more crystals' measurements, r²SCAN's and HSE06's highest frequency was typically 2 or 3% off, more if soft. Our DFT code gives the force constants, or VASP the forces on displaced atoms, from which our own scripts take them. The scripts impose the crystal's symmetry and the acoustic sum rule, and find the modes."}, "notes": ["Our DFT code calculated the vibrations at Γ by perturbation theory in r²SCAN+D3, for the relaxed crystal."], "values": {"lowest_optical_vibration_at_Γ_in_cm⁻¹": 48, "highest_vibration_at_Γ_without_the_longitudinal_shift_in_cm⁻¹": 173}, "structure": {"cell": {"a": 4.28, "c": 30.973}, "sites": [["Sb", "6c", 0, 0, 0.3971], ["Te", "3a", 0, 0, 0], ["Te", "6c", 0, 0, 0.2149]], "relaxed_in": "r²SCAN+D3", "starting_structure": "a measured one from the Crystallography Open Database"}, "notes_on_the_results": {"notes": ["Optical vibrations at Γ in cm⁻¹, each with the element that has the largest share of its kinetic energy: 48 (×2, 59% Sb), 63 (×2, 61% Sb), 70 (64% Te), 103 (×2, 100% Te), 113 (98% Te), 115 (×2, 59% Te), 157 (59% Sb), 173 (64% Sb). In a polar crystal these are the transverse frequencies.", "Each element's frequency in cm⁻¹, if one of its atoms moved in every primitive cell, all in step, with the other atoms held, as a root mean square over sites and directions: Sb 95 and Te 93. The root mean square of all the frequencies at Γ, with the three acoustic ones as zero, is 94 cm⁻¹."]}, "run_times": {"this_calculation": ["Our DFT code, r²SCAN+D3 DFPT Γ-point phonons with their ground state, 2 runs (5 atoms): 4.8 min (338 k-points) and 9.1 min (968 k-points) on 16 vCPUs (Intel Xeon)."]}}